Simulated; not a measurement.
{"formula": "C10H2Ag4O8", "space_group": "P2_1/c", "property": "orbital make-up of the electronic states", "method": {"name": "r²SCAN+rVV10, with Löwdin's projections of the states", "program": "our DFT code", "known_error": "In our tests on 61 crystals, our DFT code and VASP agreed within 0.05 eV on a centre and 1 point on a share nine times in ten, but another choice of orbitals often changes a share by 10 to 60% of itself, and typically moves a centre by 0.1 eV, or by 0.3 for an early metal's d and 0.7 for a metal's p."}, "notes": ["Our DFT code projects the states on free atoms' orbitals, made orthogonal by Löwdin's method, and our own script averages over energy, so counts and shares are approximate.", "A shell's centre is the mean energy of the middle 80% of its filled states, over all its element's atoms, and its marks are the means around their 10% and 90% points. Its count includes its share of the bonds, so a formally empty shell has one too.", "Energies are from the valence-band top, and states are counted down to −12 eV. A shell may have gaps between its marks, so its centre is a mean and needn't be a level. Weight in a distant band can pull a mark far out, and the centre too.", "The shares of the highest filled and the lowest empty state are means over any states that are degenerate with them. Those within 0.3 eV can differ, since a flatter band nearby can outweigh that state.", "The rest of the states lies in shells that aren't named, such as most elements' outer s, or in no orbital, as between the atoms. Most metals' empty p shells aren't projected on, so their neighbours' counts and shares take in part of that weight.", "The remaining notes are on the crystal's structure and ground state.", "r²SCAN+rVV10 puts Cu's and Ag's filled d levels too high, so such a compound's gap is typically 0.8 to 1.5 eV too narrow, and can close."], "caution": "Some of these results are doubtful; see the notes after them.", "structure": {"cell": {"a": 8.353, "b": 6.134, "c": 10.649, "beta": 87.43}, "sites": [["Ag", "4e", 0.0797, 0.0484, 0.2115], ["Ag", "4e", 0.1472, 0.6669, 0.0651], ["H", "4e", 0.379, 0.1948, 0.6247], ["C", "4e", 0.193, 0.1689, 0.9377], ["C", "4e", 0.3248, 0.6994, 0.3007], ["C", "4e", 0.3504, 0.0798, 0.9721], ["C", "4e", 0.4196, 0.5905, 0.3998], ["C", "4e", 0.4308, 0.1692, 0.0719], ["O", "4e", 0.1011, 0.2407, 0.5215], ["O", "4e", 0.1571, 0.1479, 0.8247], ["O", "4e", 0.2158, 0.6724, 0.8432], ["O", "4e", 0.357, 0.66, 0.1872]], "relaxed_in": "r²SCAN+rVV10", "starting_structure": "a measured one from the Crystallography Open Database"}, "values": {"filled_shells": {"Ag 4d": {"electrons_per_atom": 9.9, "centre_eV": -2.11, "lower_mark_eV": -3.6, "upper_mark_eV": -0.8}, "H 1s": {"electrons_per_atom": 0.7, "centre_eV": -6.39, "lower_mark_eV": -10.3, "upper_mark_eV": -3.7}, "C 2p": {"electrons_per_atom": 2.3, "centre_eV": -5.68, "lower_mark_eV": -9.9, "upper_mark_eV": -1.6}, "O 2p": {"electrons_per_atom": 4.7, "centre_eV": -4.27, "lower_mark_eV": -7.9, "upper_mark_eV": -1.0}}, "shares_within_0.3_eV_of_the_valence_band_top_percent": {"Ag 4d": 46, "O 2p": 41, "C 2p": 11, "the rest": 3}, "shares_within_0.3_eV_of_the_conduction_band_bottom_percent": {"C 2p": 66, "O 2p": 20, "Ag 4d": 3, "the rest": 11}, "shares_of_the_highest_filled_state_percent": {"Ag 4d": 44, "O 2p": 42, "C 2p": 11, "the rest": 2}, "shares_of_the_lowest_empty_state_percent": {"C 2p": 65, "O 2p": 20, "Ag 4d": 2, "the rest": 13}}, "ground_state": {"method": "r²SCAN+rVV10", "program": "our DFT code", "energy_above_hull_meV_per_atom": 231, "magnetic_order": "none"}, "notes_on_the_results": {"notes": ["What a shell has below the lowest energy that is counted, as in the 2s bands of N, O and F, is left out, so its count can be short. That limit may run through a band here, so the marks and centres of H 1s may depend on it.", "The remaining notes are on the crystal's structure and ground state.", "Its volume ends 5% smaller than in the measured structure from which it began."]}, "run_times": {"this_property": ["Our DFT code, r²SCAN+rVV10 single point with density of states (48 atoms, 36 k-points, 378-point k-mesh for the density of states): 1.7 min on 16 vCPUs (AMD EPYC)."]}}